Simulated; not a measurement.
{"formula": "W7Mo", "space_group": "Im-3m", "property": "vacancy", "of": {"defect": "Mo vacancy", "charge": 0}, "method": {"name": "r²SCAN supercell, relaxed in a fixed cell", "program": "dft", "known_error": "In 25 pure metals the vacancy's energy was 0.3 eV from the measured one on average and up to 1.1 eV off; no alloy or metallic compound was checked, and of magnetic compounds only two oxides, whose O vacancies were 0.3 and 0.9 eV too high."}, "notes": ["It is in a supercell of 64 atoms that repeats every 11.0 Å.", "In the compound the chemical potential of Mo is at most its element's, and wherever it is lower, the vacancy costs less by as much.", "The values leave out spin–orbit coupling."], "structure": {"cell": {"a": 6.336}, "sites": [["W", "6b", 0, 0.5, 0.5], ["W", "8c", 0.25, 0.25, 0.25], ["Mo", "2a", 0, 0, 0]], "relaxed_in": "r²SCAN", "starting_structure": "an ordered model of a disordered alloy, made by putting other elements into a structure from the Materials Project or the Crystallography Open Database and relaxing it with the learned potential PET-OMat"}, "values": {"formation_energy_with_its_atom_put_in_its_element_eV": 3.51, "the_same_with_no_atom_moved_eV": 3.61, "element_as": "bcc Mo (space group Im-3m)", "change_of_net_moment_muB": 0.0}, "ground_state": {"method": "r²SCAN", "program": "dft", "energy_above_hull_meV_per_atom": 8, "magnetic_order": "none"}, "notes_on_the_results": {"notes": ["Relaxing moves the nearest atoms: 14 W by 0.03 Å inwards on average.", "The final run's finer k-points lowered the vacancy's energy by 0.16 eV, which is included. A learned potential (PET-OMat) gave DFT its first guess, and found no other low minimum by pushing the atoms around this vacancy.", "The remaining notes are on the crystal's structure and ground state.", "The crystal lies 8 meV per atom above another structure of this formula, one from Alexandria in space group R-3m."]}, "run_times": {"this_property": ["The learned potential PET-OMat, relaxations of a supercell with a vacancy (63 atoms, 1 defect position): 24 s on 16 vCPUs (AMD EPYC).", "r²SCAN relaxation in a fixed cell, 2 runs (3×3×3 k-mesh): 26 s (64 atoms, 4 steps) and 32 s (63 atoms, 5 steps) on 16 vCPUs (AMD EPYC).", "r²SCAN single point, 4 runs (63 atoms): from 18 s (3×3×3 k-mesh) to 40 s (6×6×6 k-mesh) on 16 vCPUs (AMD EPYC), summing to 2.1 min.", "r²SCAN single point, 2 runs (8 atoms): 7 s (6×6×6 k-mesh) and 12 s (12×12×12 k-mesh) on 4 vCPUs (Intel Xeon).", "Together these used 56 vCPU-minutes.", "Its runs, timed or not, include those on the perfect crystal, but not any shared ones behind its element's energy."]}}